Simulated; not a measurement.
{"formula": "CaSe", "space_group": "Fm-3m", "property": "the elastic constants, and the bulk, shear and Young's moduli", "method": {"name": "small strains, starting from the crystal as relaxed in PBE+D3", "program": "our DFT code", "run_in": "PBE+D3", "as_run": ["Our DFT code strained the relaxed crystal, in PBE+D3."], "in_general": "The cell is strained slightly along each independent direction, its atoms are relaxed, and the elastic constants are read from the stresses, in the ground state's own method and magnetic order. The moduli are Hill's means for a dense polycrystal at 0 K. They say how a perfect crystal gives at first, and nothing of when it yields or breaks. Our DFT code, VASP or ABINIT gives the forces and stresses, and our own scripts fit the constants to them. Outside our DFT code they also relax the atoms, and they correct VASP's stress for its cutoff."}, "notes": ["Our DFT code strained the relaxed crystal, in PBE+D3."], "structure": {"cell": {"a": 5.87}, "sites": [["Ca", "4a", 0, 0, 0], ["Se", "4b", 0.5, 0.5, 0.5]], "relaxed_in": "PBE+D3", "starting_structure": "a measured one from the Crystallography Open Database"}, "values": {"bulk_modulus_in_GPa": 53, "shear_modulus_in_GPa": 36, "Young's_modulus_in_GPa": 88}, "notes_on_the_results": {"notes": ["Elastic constants in GPa (atoms relaxed under strains of about 1%): C₁₁ = 124, C₁₂ = 17.2, C₄₄ = 27.3.", "A polycrystal, by Hill's mean: bulk modulus 52.7 GPa, shear modulus 35.8 GPa, Young's modulus 87.6 GPa, Poisson's ratio 0.22."]}, "run_times": {"this_calculation": ["Our DFT code, PBE+D3 relaxation in a fixed cell for the elastic constants, 2 runs (2 atoms, 7×7×7 k-mesh, 1 step): 1 s each on 4 vCPUs (Intel Xeon)."]}}